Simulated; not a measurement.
{"formula": "La", "space_group": "P6_3/mmc", "property": "dilute substitutional solute", "of": {"solute": "Al"}, "method": {"name": "r²SCAN supercell, relaxed in a fixed cell and corrected for its strain", "program": "dft", "known_error": "In pure non-magnetic metals, plain r²SCAN missed 22 measured heats of solution by 0.13 eV on average and up to 0.5, 32 changes of volume by 0.6 Å³ and up to 3.8, with transition metals' the worst, and 18 bindings with a vacancy by 0.07 eV and up to 0.2, and all three heats at saturation were 0.3 to 0.7 eV too high."}, "notes": ["Those differ slightly, which adds to the error of any difference between the runs, and can by itself fail a check.", "One atom of Al took the place of one of La in a supercell of 48 atoms that repeats every 12.0 Å, and the atoms were relaxed in the fixed cell. Each of two unlike sites was calculated.", "An element's sites are numbered in the order in which the structure lists them."], "values": {"replaces": "La", "site": ["La", "2c", "1/3", "2/3", 0.25], "heat_of_solution_from_its_element_eV": -0.69, "heat_of_solution_at_saturation_eV": 0.35, "change_of_volume_Å3_per_solute_atom": -33.9, "strongest_binding_with_a_neighbouring_vacancy_eV": null}, "structure": {"cell": {"a": 3.782, "c": 12.036}, "sites": [["La", "2a", 0, 0, 0], ["La", "2c", "1/3", "2/3", 0.25]], "relaxed_in": "r²SCAN", "starting_structure": "a measured one from the Crystallography Open Database"}, "ground_state": {"method": "r²SCAN", "program": "dft", "energy_above_hull_meV_per_atom": 0, "magnetic_order": "none"}, "notes_on_the_results": {"notes": ["With a lone vacancy of La1, a check fails. One La lies 9.7 Å away, about as far as the supercell reaches, yet its bond to one La, which is 8.9 Å from the defect, goes from 3.78 to 3.51 Å. So the distortion may be that of the defect and its copies together, and a lone one's may differ. The crystal itself has a lower form, into which the defect lets it relax. With the atom put back, the supercell of 48 atoms relaxes to 5 meV per atom under the crystal, or 0.24 eV in all. There La has moved furthest, by 0.30 Å, and to within 0.1 Å the space group is P6_3/m. In a metal, so small a gain may come from the sampling of k-points. So any figure below for the binding energy is only as calculated, and doesn't count as a value.", "Its heat of solution on La2 is −0.69 eV, counted from fcc Al (space group Fm-3m), so dissolving it gives off heat. The heat would be −0.52 eV on La1. At saturation the heat on La2 is 0.35 eV, with a chemical potential, counted from the element at 0 K, of −1.04 eV for Al, in equilibrium with solid La₃Al from the Materials Project. The higher the heat at saturation, the less dissolves.", "With the Al on La2, relaxing moves the nearest atoms: 12 La by 0.12 to 0.27 Å inwards. The Al stays on the site, and as nearest neighbours has 12 La at 3.45 to 3.65 Å. By the cell's stress and the host's bulk modulus, each atom of Al would shrink the crystal by 33.9 Å³, or 91% of a mean atom's volume. For the fixed cell's strain, 0.03 eV has been taken off its energy there. For a large misfit, larger cells changed the heats by up to 0.2 eV in our three tests, and may change them by more. One La lies 8.3 Å away, about as far as the supercell reaches, yet its bond to one La, which is 6.4 Å from the defect, goes from 3.79 to 3.90 Å. So the distortion may be that of the defect and its copies together, and a lone one's may differ. This state has no moments, and no run started with one on the solute.", "On La1 the Al would change the volume by −33.3 Å³, and has 12 La at 3.53 to 3.66 Å.", "Its binding energy with a vacancy of La2 at 3.78 Å is 0.03 eV, which is too little to tell from none. There the Al, which is on La2, moves 0.24 Å away from the empty site. With other neighbours it is −0.08 eV for La1 at 3.72 Å. Each is counted from the solute and the vacancy in cells of their own, with every cell corrected for its strain. A lone vacancy takes 1.43 eV on La2 and 1.52 eV on La1. In the cell that gives the binding of 0.03 eV, one La lies 8.3 Å away, about as far as the supercell reaches, yet its bond to one La, which is 6.4 Å from the defect, goes from 4.14 to 4.27 Å. So the distortion may be that of the defect and its copies together, and a lone one's may differ.", "No site between the atoms was calculated. Each cell was relaxed again after the Al, or a lone vacancy's neighbour, had been pushed 0.3 Å off its place, so that no symmetry could hold it. That lowered the cell's energy by 0.24 eV for the lone vacancy of La1 and 0.34 eV for the lone vacancy of La2, and the results above are for those forms. A lower form may still have been missed. Zero-point motion and the entropy of vibrations are left out."]}, "run_times": {"this_property": ["Choice of a supercell: 3 s on 16 vCPUs (Intel Xeon).", "r²SCAN single point, 3 runs (4 atoms, 1,500 k-points): 8 to 15 s each on 4 vCPUs (AMD EPYC), summing to 37 s.", "r²SCAN single point, 8 runs (5×5×5 k-mesh): from 1.8 min (48 atoms) to 8.8 min (47 atoms) on 16 vCPUs (AMD EPYC), summing to 39 min.", "r²SCAN relaxation in a fixed cell, 20 runs (12 k-points): from 34 s (48 atoms, 3 steps) to 6.5 min (47 atoms, 12 steps) on 16 vCPUs (AMD EPYC), summing to 62 min.", "r²SCAN single point, 5 runs (5×5×5 k-mesh): from 52 min (48 atoms) to 69 min (47 atoms) on 16 vCPUs (AMD EPYC), summing to 4.9 h.", "Together these used 106 vCPU-hours.", "Its runs, timed or not, include those on the perfect crystal, but not any shared ones behind its elements' energies and its competing phases."]}}